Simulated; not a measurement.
{"fragment": "CO", "formula": "CO", "face": "RuAl(100)", "about": "Part of a network of reactions for the thermal atomic layer deposition of RuAl on itself. The slab was cut from the crystal at rev-vdW-DF2's lattice (a = 2.993 Å), and is 8.8 Å thick, with its lowest 57% of atoms held and Al outermost. In rev-vdW-DF2 it had the lowest surface energy of 8 endings of 5 low-index faces that aren't polar, each in its smallest cell, at chemical potentials midway between those of the film's equilibria with its two neighbouring solids. In rev-vdW-DF2's tests of this slab with Cl, CO and an adatom, a finer k-mesh than the energies' moved an energy of adsorption by up to 0.02 eV (0.9%), a wider cell (where the site was the same) by 0.02 eV (0.9%), and more held layers by 0.02 eV (1.2%), where the percentages are of those energies' mean size.", "method": "Plane-wave PAW DFT. rev-vdW-DF2 made the structures and vibrations, from starts that learned potentials proposed, and r²SCAN+rVV10, optB88-vdW and RPBE are single points on those structures. optB88-vdW is close kin to rev-vdW-DF2, so their agreement shows little, and RPBE has no dispersion, so it binds large fragments too weakly. A star marks what is adsorbed. Each fragment is alone in its cell on a clean face, where a film that grows is crowded and rough. Energies are electronic, with no zero-point energy unless they say so. The slab is Al48Ru36, with its lowest 48 atoms held, in a cell of 1.07 nm² by 25 Å, with a dipole correction. Its k-mesh is 2×2 shifted for structures and 3×3 for energies, which are extrapolated from a Gaussian smearing of 0.2 eV. Each energy had a search for lower electronic states. rev-vdW-DF2's also tested for a magnet, and the other methods have spin only where it found one. Free molecules and solids were relaxed in rev-vdW-DF2 too, in cells and meshes of their own, and each method has one cutoff for them and the slab. Atoms count as bonded within 1.22 times the sum of their covalent radii plus 0.1 Å, and hollows of different stacking aren't told apart. Wavenumbers are with the slab held still, so by the reduced mass the stretch of a bond to one of its atoms is too low, by up to about half where that atom is much the lighter.", "search": "The learned potential PET-MAD relaxed 40 starts, which were made by docking it at random sites. It then tried 16 changes to the lowest. Another learned potential relaxed 48 more starts. DFT relaxed 4 of the proposed structures.", "known_errors": ["Against 9 binding energies of H, O and small molecules on Ru, Rh and Ir, derived from measurements, the mean absolute error was 0.33 eV (29% of the mean size) in rev-vdW-DF2, 0.49 (43%) in r²SCAN+rVV10, 0.33 (29%) in optB88-vdW and 0.29 (25%) in RPBE. In rev-vdW-DF2, all of them were too strong. RPBE's error is mostly that of NH₃ and two alkanes, which it binds too weakly or not at all. In rev-vdW-DF2, 7 differences between them of over 0.2 eV (0.61 on average) were 25% off, and 100% had the right sign. So rev-vdW-DF2 missed our pass mark (0.2 eV and 25%, with differences under 50% off and 85% right in sign). Trends between faces are barely tested. No measured case had a halogen, a precursor or a large ligand, or was on Mo or a compound.", "A random 75 early fragments were searched again, about three times as hard and from another seed. In rev-vdW-DF2 that found a state over 0.1 eV lower (3% of a mean formation energy) in 6 of them, by at most 0.8 eV. The larger ones among them had had about 50 to 65 starts on PET-MAD, where later ones have 112."], "adsorption_energy_eV": {"reaction": "CO(g) → CO*", "rev-vdW-DF2": -0.86, "r²SCAN+rVV10": -0.86, "optB88-vdW": -0.88, "RPBE": -0.59, "range": "0.29 eV, 36% of their mean size (0.02 eV without RPBE)", "signs": "agree"}, "formation_energy_eV": {"reaction": "CH4(g) + H2O(g) → CO* + 3 H2(g)", "rev-vdW-DF2": 1.89, "r²SCAN+rVV10": 2.21, "optB88-vdW": 1.76, "RPBE": 2.13, "range": "0.45 eV, 23% of their mean size (0.45 eV without RPBE)", "signs": "agree"}, "desorption": {"about": "Whole, by detailed balance with an ideal gas, assuming that every collision sticks with no barrier, on 15 sites a nm². It may react sooner. The adsorbate's atoms vibrate harmonically on a rigid slab, with imaginary modes and those under 50 cm⁻¹ raised to that, which understates the entropy of what is loosely bound.", "°C": [200, 300, 400], "rev-vdW-DF2_zero_point_change_on_adsorbing_eV": 0.05, "free_energy_of_adsorption_at_10_Pa_eV": {"rev-vdW-DF2": [0.24, 0.46, 0.68], "r²SCAN+rVV10": [0.24, 0.46, 0.67], "optB88-vdW": [0.22, 0.44, 0.66], "RPBE": [0.51, 0.72, 0.94]}, "log10_rate_constant_per_s": {"rev-vdW-DF2": [6.7, 8.2, 9.2], "r²SCAN+rVV10": [6.7, 8.2, 9.1], "optB88-vdW": [6.6, 8.0, 9.0], "RPBE": [9.6, 10.5, 11.1], "range": [3.0, 2.5, 2.1], "range_without_RPBE": [0.1, 0.2, 0.2]}}, "in_rev-vdW-DF2": {"bonded": "C to 1 Al", "bonds_to_the_slab_Å": {"C1–Al(s)": [2.02]}, "own_bonds_Å": {"C1–O2": 1.16}, "bader_charge_e": -0.51, "bader_charges_e": {"C1": 0.58, "O2": -1.1}, "work_function_eV": {"clean": 3.36, "with_it": 3.6}, "largest_move_of_a_slab_atom_Å": 0.11, "wavenumbers_cm-1": "39 42 280 316 318 1943", "poses_and_their_eV_above_it_on_the_structures_mesh": [["C to 1 Al", 0.0], ["C to 4 Al and 1 Ru; O to 2 Al", 0.16], ["C to 1 Ru", 0.23], ["C to 2 Al and 1 Ru; O to 1 Al", 0.43]], "structure_Å": "C1 0.00 0.00 2.12; O2 0.00 0.00 3.28; Al(s) 0.00 0.00 0.11"}, "run_times": ["a search for a fragment's poses with the learned potential PET-MAD (86 atoms): 110 s on 16 vCPUs (AMD EPYC).", "relaxations with a learned potential, and not DFT (86 atoms): 6 s on one shared H100.", "rev-vdW-DF2 relaxation of a slab, 5 runs (84 to 86 atoms): 28 to 80 s each on 16 vCPUs (AMD EPYC).", "rev-vdW-DF2 single point on a slab, with a search for lower electronic states, 3 runs (84 to 86 atoms): 19 to 326 s each on 16 vCPUs (AMD EPYC).", "r²SCAN+rVV10 single point on a slab, with a search for lower electronic states, 2 runs (84 to 86 atoms): 89 to 139 s each on 16 vCPUs (AMD EPYC).", "optB88-vdW single point on a slab, with a search for lower electronic states, 2 runs (84 to 86 atoms): 42 to 53 s each on 16 vCPUs (AMD EPYC).", "RPBE single point on a slab, with a search for lower electronic states, 2 runs (84 to 86 atoms): 21 to 40 s each on 16 vCPUs (AMD EPYC).", "rev-vdW-DF2 force constants of an adsorbate by finite differences in the DFT code (86 atoms): 170 s on 16 vCPUs (AMD EPYC)."]}